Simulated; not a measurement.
{"formula": "TaNbS4", "space_group": "Pm", "property": "magnetic ground state among collinear orders", "method": {"name": "r²SCAN+rVV10", "program": "dft", "known_error": "On insulators without a U in our tests, it told rightly whether a magnet has a net moment or is an antiferromagnet in 124 of 135, missed measured ordered moments by 0.4 μB on average, and gave an order to 9 of 22 that really have none. Its competing phases and elements may have used one too. Put on one zero, their energies agreed within 0.13 meV per atom in nine of ten, but about one magnetic run in fifty ended in another state."}, "notes": ["The moments are spins alone, and a site's is that within a sphere whose radius is about 0.4 of its atom's shortest bond.", "The values with spin–orbit coupling rest on a further run, with no atom moved and the spins started along c. All the others leave it out."], "caution": "Some of these results are doubtful; see the notes after them.", "values": {"magnetic_order": "antiferromagnetic", "kind_of_order_is_decided_in_this_method": true, "net_moment_μB_per_formula_unit": 0.0, "site_moments_μB": {"Ta": [0.09, -0.09], "Nb": [0.47, -0.47]}, "with_spin_orbit": {"sizes_of_spin_moments_μB": {"Nb": 0.46}}, "without_it_on_the_same_k_points": {"sizes_of_spin_moments_μB": {"Nb": 0.47}}, "list_of_orders": [{"order": "the ground state's order (spins opposed in all of the Nb–Nb pairs at 5.78 Å and none at 6.43 Å)", "energy_meV_per_magnetic_atom": -31}, {"order": "spins opposed in all of the Nb–Nb pairs at 5.78 Å and all at 6.43 Å", "energy_meV_per_magnetic_atom": -30}, {"order": "spins opposed in all of the Ta–Ta pairs at 5.78 Å and none at 6.43 Å (0.3 μB on Ta and 0.1 μB on Nb)", "energy_meV_per_magnetic_atom": -7.7}, {"order": "parallel spins (0.3 μB on Ta)", "energy_meV_per_magnetic_atom": 0}]}, "structure": {"cell": {"a": 5.774, "b": 3.332, "c": 6.441, "beta": 107.4}, "sites": [["Ta", "1a", 0, 0, 0], ["Nb", "1b", 0.5038, 0.5, 0], ["S", "1a", 0.587, 0, 0.7445], ["S", "1a", 0.7573, 0, 0.2547], ["S", "1b", 0.0841, 0.5, 0.7475], ["S", "1b", 0.2524, 0.5, 0.2518]], "relaxed_in": "r²SCAN+rVV10", "starting_structure": "a calculated one, made by putting other elements into a structure from the Materials Project or the Crystallography Open Database and relaxing it with the learned potential PET-OMat"}, "ground_state": {"method": "r²SCAN+rVV10", "program": "dft", "energy_above_hull_meV_per_atom": 0}, "notes_on_the_results": {"notes": ["By their coarse meshes of k-points, the list's energies can be several meV off.", "Spins are parallel out to 3.33 Å, and opposed in all of the Nb–Nb pairs at 5.77 Å and in none at 6.44 Å. The spins form alternating (100) layers, 5.5 Å apart.", "This is the lowest state found from 18 collinear starts. The list's distances and energies, per Nb, are from rougher runs with fewer k-points, on the structure relaxed from parallel spins. With the two compared states relaxed and with the full k-points, this state lies 34 meV per Nb below parallel spins. The list leaves out further states, from −6.4 up.", "Calculated moments can open a gap as narrow as this crystal's in one that is really a metal, as r²SCAN's do in TaSe₂, though a real gap may also be wider."]}}